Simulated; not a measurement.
{"material": "amorphous Zn₆₆Si₂₂Ga₁₂ oxide", "nominal_atomic_percent": {"Ga": 5.26, "O": 56.14, "Si": 9.65, "Zn": 28.95}, "how_its_cells_were_made": "The learned potential PET-MAD-S 1.6 cooled 6 melts of about 99 atoms (starting temperature 3400 to 3900 K) at 75 to 86 K/ps, with its pressure corrected to DFT's, to 45% of their starting temperature, and then to 300 K in a few ps. VASP, in r²SCAN+rVV10 without spin, then relaxed each glass's atoms and volume at 0 K. Springs kept the hot anions from pairing. So fast a quench leaves more disorder than a real glass has, and the composition may really crystallise or unmix.", "cell": "Number 4 of 6. One cell's values scatter about the glass's.", "atoms_in_the_cell": {"Ga": 4, "O": 54, "Si": 10, "Zn": 28}, "structure": {"method": "A learned potential's quench, last relaxed in r²SCAN+rVV10 by our DFT code.", "cubic_cell_side_angstrom": 10.603, "positions_angstrom": {"Ga": [[1.41, 8.29, 1.7], [7.1, 2.61, 9.04], [8.04, 4.99, 0.12], [10.26, 3.29, 1.78]], "O": [[2.24, 3.49, 5.51], [0.82, 3.97, 0.43], [7.41, 0.92, 1.69], [2.07, 9.57, 0.62], [2.95, 7.22, 8.53], [9.49, 4.02, 5.89], [6.99, 4.44, 9.27], [10.42, 1.51, 1.37], [3.2, 3.96, 2.69], [1.17, 6.22, 4.07], [1.94, 0.41, 6.63], [5.7, 9.48, 10.53], [7.99, 3.15, 0.64], [4.1, 6.74, 5.62], [7.31, 6.68, 0.66], [5.4, 2.81, 4.85], [3.83, 10.09, 5.01], [8.49, 8.01, 8.67], [1.88, 6.58, 1.07], [2.64, 1.96, 0.18], [0.42, 7.38, 8.7], [4.72, 4.08, 7.17], [3.18, 4.23, 9.84], [4.47, 9.77, 2.44], [9.78, 1.23, 6.11], [4.14, 1.59, 6.8], [5.6, 1.78, 9.66], [7.38, 10.11, 8.0], [5.9, 7.18, 8.13], [7.43, 0.11, 4.75], [0.3, 3.28, 3.52], [5.66, 3.0, 1.8], [6.99, 8.17, 5.29], [2.25, 8.77, 3.36], [8.73, 9.7, 10.49], [10.1, 10.12, 8.15], [6.09, 5.55, 3.28], [10.27, 7.79, 1.91], [8.01, 3.02, 3.25], [8.85, 6.09, 4.44], [6.72, 2.32, 7.14], [8.65, 1.65, 9.13], [2.43, 0.82, 3.11], [4.5, 7.13, 0.49], [1.52, 8.29, 6.44], [9.27, 6.32, 7.03], [4.34, 9.77, 7.56], [9.46, 5.71, 9.7], [7.54, 8.83, 2.82], [9.33, 4.98, 1.67], [9.52, 8.99, 4.78], [7.02, 5.29, 6.09], [1.55, 5.68, 6.92], [1.18, 2.7, 8.66]], "Si": [[3.28, 10.09, 3.47], [7.19, 2.49, 1.93], [5.29, 2.74, 6.42], [8.62, 5.37, 5.88], [1.9, 3.22, 10.05], [8.75, 9.68, 8.88], [7.91, 9.23, 4.38], [1.6, 7.15, 7.61], [9.55, 6.78, 8.52], [3.52, 0.1, 6.49]], "Zn": [[4.94, 3.87, 3.42], [4.28, 7.85, 7.28], [8.01, 5.0, 3.13], [6.12, 7.66, 9.97], [2.1, 2.36, 7.01], [7.09, 8.34, 7.13], [8.53, 8.25, 1.23], [10.18, 7.4, 3.88], [3.28, 5.0, 6.3], [2.43, 7.5, 4.87], [5.62, 6.47, 1.78], [0.67, 4.68, 5.26], [8.92, 0.98, 0.37], [1.58, 0.75, 1.25], [2.2, 2.63, 3.73], [3.15, 6.11, 10.15], [6.27, 10.06, 1.87], [10.21, 1.62, 8.02], [3.92, 9.1, 0.56], [6.1, 5.28, 7.82], [0.1, 5.95, 0.64], [7.83, 0.88, 6.41], [9.45, 2.44, 4.63], [5.56, 0.02, 8.95], [0.18, 9.96, 6.24], [5.95, 6.55, 4.95], [4.45, 2.71, 0.29], [2.1, 5.4, 2.61]]}}, "density": {"method": "The volume that VASP's r²SCAN+rVV10 gave after the learned potential's quench.", "known_error": "It was 4% from the measured density (root mean square) in 45 oxide glasses and dense films.", "g_per_cm3": 4.53}, "thermal_conductivity": {"method": "Calculated by the harmonic theory of Allen and Feldman, in r²SCAN+rVV10 without spin, by our plane-wave PAW DFT code. That relaxed the cell's atoms again at its volume, to 0.003 eV/Å, and found its force constants by perturbation theory, at 500 eV and Γ. They were interpolated to 4×4×4 wavevectors, with the long-ranged forces of the Born charges. A mode's diffusivity sums its couplings to the others by the heat flux, and we gave that sum's delta function a Gaussian's standard deviation of 1.2 meV, which is four spacings of the lower half of the modes. The modes have Bose–Einstein statistics, and the structure is frozen at every temperature. Anharmonicity, the long free paths of sound waves, any electrons' heat and a film's interfaces are left out.", "known_error": "It usually reads low, and it failed its check on films. For about 55 bulk oxide glasses at room temperature, it gave a median 0.8 of the measured value, and 0.65 to 1.1 for eight in ten. About a quarter of those were measured as diffusivities, which we multiplied by our own heat capacities. For 19 oxide and nitride films the median was 0.8 too, but that range was 0.5 to 1.6, and it predicted the changes between one laboratory's films no better than assuming none. In–Zn and In–Ga–Zn oxides read 0.45 to 0.75, and no oxide of Hf or Zr could be checked. Other temperatures are nearly unchecked, and the cold values can be much lower still, as Si₃N₄'s was at 100 K.", "at_300_k_w_per_m_k": 0.685, "along_x_y_and_z_at_300_k_w_per_m_k": [0.681, 0.705, 0.668], "by_temperature_w_per_m_k": {"100 K": 0.432, "150 K": 0.54, "200 K": 0.607, "250 K": 0.653, "300 K": 0.685, "400 K": 0.725, "500 K": 0.748, "600 K": 0.762}}, "dielectric_response": {"method": "Perturbation theory in r²SCAN+rVV10 by our DFT code, on a shifted 2×2×2 mesh, with the ions' part from the harmonic modes at Γ. One soft mode can dominate that part in a cell.", "known_error": "These weren't themselves checked against measurements. In 356 oxide cells both constants were a median 2% above those of a method in VASP, whose static constant erred by about 25% against measured oxides. That one was 1.6 to 1.8 times too high for five of nine films with much La or Zr, and only 0.4 to 0.6 of the four highest measured constants, those of Nb₂O₅, SrTa₂O₆, LaLuO₃ and a bismuth borate.", "electronic_dielectric_constant": 3.3, "static_dielectric_constant": 9.52, "mean_born_charges_e": {"Ga": 2.8, "O": -1.87, "Si": 3.23, "Zn": 2.06}}, "run_times": ["r²SCAN+rVV10 relaxation, perturbation theory with a field and Allen–Feldman sums in our DFT code (96 atoms): 447 s on 16 vCPUs (AMD EPYC)."]}